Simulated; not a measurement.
{"formula": "CaAuAl", "space_group": "Pnma", "property": "surface energy and work function", "of": {"face": "(1 0 0)", "termination": "Ca, with Al at 0.98 Å beneath it as cut"}, "method": {"name": "r²SCAN on a slab", "program": "dft", "known_error": "In our r²SCAN tests, work functions were 0.2 eV too low on average and up to 0.7 (37 faces of 16 crystals), and five elements' mean surface energies within 21% of measurement; compounds' are untested."}, "notes": ["The surface stress is rough: in our test on one face of a metal, it went from 0.8 to 1.9 N/m with the mesh and the thickness.", "The cut breaks 17.1 Ca–Al (3.23 to 3.28 Å), 11.4 Ca–Au (3.22 Å), 5.7 Au–Al (2.65 Å) and 5.7 Ca–Ca (3.61 Å) bonds per nm², for the two new faces together.", "The slab is bare and stoichiometric. A learned potential (PET-OMat) chose its cut and starting positions, from which r²SCAN relaxed it. A reconstruction may have been missed, and no other thickness was tried.", "The values leave out spin–orbit coupling."], "values": {"surface_energy_J_per_m2": 1.08, "work_function_eV": 2.66, "tensile_surface_stress_averaged_over_directions_N_per_m": 0.9, "outer_atoms_move_out_from_slab_middle_A": {"Ca": -0.18}}, "structure": {"cell": {"a": 7.286, "b": 4.511, "c": 7.758}, "sites": [["Ca", "4c", 0.0164, 0.25, 0.1808], ["Au", "4c", 0.2909, 0.25, 0.8839], ["Al", "4c", 0.1513, 0.25, 0.5662]], "relaxed_in": "r²SCAN", "starting_structure": "a calculated one from the Materials Project", "slab": {"atoms": 24, "thickness_A": 14.6, "surface_cell": {"a": 4.51, "b": 7.76, "gamma": 90.0}}}, "ground_state": {"method": "r²SCAN", "program": "dft", "energy_above_hull_meV_per_atom": 0, "magnetic_order": "none"}, "run_times": {"this_property": ["The learned potential PET-OMat, first guess at the structure, which DFT may not use (12 atoms): 15 s on 4 vCPUs (AMD EPYC).", "The learned potential PET-OMat, screening and relaxations of candidate slabs, 3 runs (at most 112 atoms): from 55 s (1 face) to 3.2 min (14 faces) on 16 vCPUs, summing to 5.2 min.", "r²SCAN relaxation in a fixed cell, 3 runs (24 atoms, cell with vacuum, 5 steps): from 25 s (32 k-points) to 46 s (40 k-points) on 16 vCPUs (AMD EPYC), summing to 1.8 min.", "r²SCAN single point, 6 runs: from 12 s (12 atoms, 756 k-points) to 68 s (24 atoms, 96 k-points, cell with vacuum) on 16 vCPUs (AMD EPYC), summing to 3.0 min.", "Together these used 2.7 vCPU-hours.", "These runs were for 3 cuts of its faces together."]}}